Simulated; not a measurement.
{"series": "Au adatoms on faces of Mo", "what_changes": "the face", "about": "These values are gathered from the members' own records, and the series may have further members that aren't given here. A pair of members is compared in the methods that have both. The methods disagree on it if two put it in opposite orders, each by more than any stated margin, and it's otherwise too close to tell if one is within that margin. Signs are counted likewise. A percentage is null where the mean size is within the margin. Agreement between methods doesn't show that they're right.", "quantities": [{"quantity": "barrier for hopping, in the easiest direction, in eV", "methods_and_checks": ["Plane-wave PAW in the DFT code. Sites and paths were searched on a learned potential that was corrected to each member's first method, and were converged in every semilocal one, while any hybrid's values are single points. A barrier for hopping is the highest saddle on the lowest route that was found from the adatom's lowest site to a copy of it, less that site's energy. On flat faces, mostly of metals, r²SCAN+rVV10's barriers have a median error of 26% against 87 measurements, which misses our mark of 20%."], "members": [{"member": "Mo(100)", "note": "Its own record lists a doubt.", "PBEsol": 0.528, "r²SCAN+rVV10": 0.515, "RPBE": 0.327}, {"member": "Mo(110)", "r²SCAN+rVV10": 0.236, "PBEsol": 0.236, "RPBE": 0.168}, {"member": "Mo(211)", "note": "Its own record lists a doubt.", "r²SCAN+rVV10": 0.26, "PBEsol": 0.247, "RPBE": 0.19}], "agreement": {"margin": 0.02, "all methods": {"on_each_member's_sign": {"agree": 3, "disagree": 0}, "on_each_pair's_order": {"agree": 2, "disagree": 0, "too_close_to_tell": 1}}, "r²SCAN+rVV10 against PBEsol": {"on_each_member's_sign": {"agree": 3, "disagree": 0}, "on_each_pair's_order": {"agree": 2, "disagree": 0, "too_close_to_tell": 1}, "mean_difference": 0.0, "mean_absolute_difference_as_percent_of_the_mean_size": 2.6, "mean_absolute_difference_in_changes_between_members_as_percent_of_their_mean_size": 8.9}, "RPBE against PBEsol": {"on_each_member's_sign": {"agree": 3, "disagree": 0}, "on_each_pair's_order": {"agree": 2, "disagree": 0, "too_close_to_tell": 1}, "mean_difference": -0.109, "mean_absolute_difference_as_percent_of_the_mean_size": 32.2, "mean_absolute_difference_in_changes_between_members_as_percent_of_their_mean_size": 49.3}}}, {"quantity": "adsorption energy, in eV", "methods_and_checks": ["Plane-wave PAW in the DFT code. Sites and paths were searched on a learned potential that was corrected to each member's first method, and were converged in every semilocal one, while any hybrid's values are single points. An adsorption energy is from the clean slab and the free atom, and is negative where the atom binds. Against 26 measured adsorption energies of metal atoms, nearly all on metals, r²SCAN+rVV10's median error is 26% (0.53 eV; always guessing the measured median gives 15%), and it binds too strongly in 21. That misses our mark of 10%."], "members": [{"member": "Mo(100)", "note": "Its own record lists a doubt.", "PBEsol": -4.444, "r²SCAN+rVV10": -4.529, "RPBE": -3.45}, {"member": "Mo(110)", "r²SCAN+rVV10": -4.145, "PBEsol": -4.071, "RPBE": -3.146}, {"member": "Mo(211)", "note": "Its own record lists a doubt.", "r²SCAN+rVV10": -4.504, "PBEsol": -4.467, "RPBE": -3.373}], "agreement": {"margin": 0.02, "all methods": {"on_each_member's_sign": {"agree": 3, "disagree": 0}, "on_each_pair's_order": {"agree": 2, "disagree": 1}}, "r²SCAN+rVV10 against PBEsol": {"on_each_member's_sign": {"agree": 3, "disagree": 0}, "on_each_pair's_order": {"agree": 2, "disagree": 1}, "mean_difference": -0.0653, "mean_absolute_difference_as_percent_of_the_mean_size": 1.5, "mean_absolute_difference_in_changes_between_members_as_percent_of_their_mean_size": 12.1}, "RPBE against PBEsol": {"on_each_member's_sign": {"agree": 3, "disagree": 0}, "on_each_pair's_order": {"agree": 2, "disagree": 1}, "mean_difference": 1.0, "mean_absolute_difference_as_percent_of_the_mean_size": 23.2, "mean_absolute_difference_in_changes_between_members_as_percent_of_their_mean_size": 42.7}}}]}